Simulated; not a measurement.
{"film": "amorphous In–Ga–Zn oxide (In:Ga:Zn = 10:1:1)", "defect": "one added H", "method": "Plane-wave PAW DFT in VASP 6.6.1, with the potentials In_d, Ga_d_GW, Zn, O and H, at 450 eV, in a periodic amorphous cell of about 72 metal atoms, made self-consistent at the one k-point (¼, ¼, ¼). Each run begins with a rough one in PBEsol, which in a charged cell gives a BRMIX warning, as it starts from neutral atoms. Every run is a single point at a structure that r²SCAN relaxed in our DFT code, in a cell that a learned potential had quenched. A defect's structure is a minimum from a search about one site. It needn't be the lowest there, nor its charge the stable one. The cell has one defect for about 100 O, and a uniform background cancels any charge. Its O are matched to the perfect film's by the least movement, which also names any vacant site, and a distance from the defect is from the nearest of that site and its H. r²SCAN and LAK are meta-GGAs, and HSE06 is a screened hybrid. A shift is a core electron's binding energy, as XPS sees it, less its element's mean in the perfect cell. An initial-state shift has no hole, and is that of the depth of r²SCAN's 1s level, for the metals too. A shift with the hole comes from the cost in total energy of taking an electron from one atom's O 1s, In 3d, Ga 2p or Zn 2p shell and out of the cell, while the valence electrons relax, without spin, and the atoms and the other core electrons are held. That cost less the 1s level's depth is set against its mean over eight O, or two atoms of that metal, drawn at random from the perfect cell, and the difference is added to the initial-state shift. A defect's cell is aligned with the perfect one on the levels of the half of the atoms that lie furthest from the defect. The atoms described are any hydroxyl's O, the nearest metal to any H on metal and, where electrons are trapped, the nearby metal or pair of metals whose spheres gain most s electrons in r²SCAN. Beside an H, those must also match the metals that hold the electrons in our DFT code. If that leaves no O or no metal, the most changed one is added, which is that within 4 Å whose 1s level the defect moves most, up or down. In, Ga and Zn count as bonded to O within 2.65, 2.35 and 2.5 Å, and to H within 2.45, 2.2 and 2.25, and H to O within 1.3.", "film's_making": "The film is modelled by 7 cubic, periodic and stoichiometric cells of 177 atoms, with no surface and no hydrogen of their own. A learned potential cooled each from a melt, at 30 K/ps from 1,900 to 700 K, at no pressure. Most compositions were cooled more slowly, but those like this one then tend to crystallise. 1 more of this film's cells was dropped for beginning to crystallise. r²SCAN relaxed the cells to zero pressure, though a cube keeps a shear stress of about 1 GPa, and aged them: it put a vacancy (neutral, and +2) or a proton at each O, or a hydride beside each metal atom, relaxed, undid that and relaxed again, and kept any form that was over 0.04 eV lower with no O–O or metal–metal bond. A wider search can still find lower ones. A sputtered or ALD film isn't made so, and its structure may differ.", "known_errors": "An initial-state shift can have the wrong sign beside a defect: in our first 450 or so defects, r²SCAN's hole added 0.4 to 1.0 eV at a hydroxyl, and took 0.3 to 1.0 eV from a metal with trapped electrons, 0.2 ± 0.1 from a hydride's metal and 0.1 ± 0.2 from an O beside a vacancy. Beside a charged defect that was alone, with no free carriers, the shifts would be roughly 0.2 eV higher for each positive charge and lower for each negative one, which can be 100% of them, and that isn't added. The few drawn atoms leave the zero of the shifts with a hole unsure by about 0.04 eV, or 8% of a shift of 0.5 eV. In five defects' cells, a cutoff of 600 eV or four k-points moved r²SCAN's shifts by at most 0.01 eV, or 2% of their mean size. Between gases, such shifts were within about 5% of those of PySCF with all electrons, though each metal had only two or three gases. No larger cell was tried, and no second code has repeated a film.", "lab_check": "Against hydroxyls' measured O 1s shifts in eight crystalline hydroxides and oxyhydroxides, r²SCAN's were 14% (0.16 eV) off on average, mostly too small, which passes our bar of 25%. LAK's and HSE06's were 12% off. In amorphous InGaZnO₄, ZnGa₂O₄ and ZnAl₂O₄, seven separations of O 1s from a metal's line, less the same in that metal's own oxide, were 92% (0.23 eV) off in r²SCAN, which misses that bar, though the sources themselves scatter by 0.1 to 0.3 eV. The shifts of metal–metal bonds in GaSe and InSe had the right sign and were 33% too small, but are too few for a test. No shift at a vacancy or a hydride was checked.", "series": "XPS shifts: added H atoms in amorphous In–Ga–Zn oxide (In:Ga:Zn = 10:1:1)", "cell": {"name": "cell 7, site 153", "atoms_with_no_defect": "In60 Ga6 Zn6 O105", "side_Å": 13.43, "film's_density_g/cm³": 6.57}, "charge": "+1", "hydrogen_is": "a hydroxyl", "atoms_within_4_Å_of_the_defect_or_described_below,_by_their_numbers_in_this_cell,_xyz_in_Å": "H 177: 0.00 0.00 0.00; O 148: 0.23 -0.66 -0.67; O 159: -0.07 2.31 -1.15; O 86: -2.04 1.37 0.85; In 4: 1.69 -2.08 0.38; In 22: -1.33 -2.07 -1.18; In 42: -0.12 0.81 -2.61; O 145: 2.69 -0.26 0.57; O 153: 0.35 -0.30 2.72; O 139: 1.28 2.40 1.16; O 99: -1.91 -0.27 -2.36; In 47: -0.66 2.93 1.03; In 59: 2.14 0.77 2.23; In 11: -3.10 0.56 -0.72; O 81: -2.95 -1.58 -0.01; O 78: 0.23 -3.40 -0.63; O 92: 1.95 1.06 -2.67; In 21: 3.34 0.07 -1.39; O 175: 0.72 -2.94 2.04; Ga 64: -0.47 -1.91 3.09; In 45: 1.95 3.13 -1.49", "about_this_form": ["This form is a minimum in r²SCAN, but not in HSE06. Relaxing it in HSE06 in our DFT code led to another structure, with a move of 0.6 Å. All values here, HSE06's included, are at r²SCAN's structure."], "atoms": [{"line": "O 1s of atom 148", "is": "a hydroxyl's O", "neighbours_(and_how_many_O_each_metal_has)": "In at 2.16 Å (5 O), In at 2.29 Å (6 O), In at 2.46 Å (6 O); H at 0.972 Å", "from_the_defect_Å": 0.97, "in_the_perfect_film": "In at 2.07 Å (5 O), In at 2.12 Å (6 O), In at 2.14 Å (6 O)", "moved_from_there_Å": 0.4, "initial-state_shift_in_r²SCAN_eV": 0.8, "of_which_the_change_from_the_perfect_film_eV": 1.72, "shift_with_the_hole_eV": {"r²SCAN": 1.61, "LAK": 1.76, "HSE06": 1.61}}, {"line": "In 3d of atom 22", "is": "the most changed metal within 4 Å", "neighbours": "O at 2.06, 2.09, 2.13, 2.16 and 2.23 Å; nearest metal In at 3.20 Å", "from_the_defect_Å": 2.72, "in_the_perfect_film": "O at 2.07, 2.09, 2.11, 2.14 and 2.27 Å; nearest metal In at 3.20 Å", "moved_from_there_Å": 0.09, "initial-state_shift_in_r²SCAN_eV": 0.28, "of_which_the_change_from_the_perfect_film_eV": 0.44, "shift_with_the_hole_eV": {"r²SCAN": 0.36, "LAK": 0.34, "HSE06": 0.38}}], "other_atoms_within_4_Å": {"columns": "the atom (and its neighbours), its distance from the defect in Å, its initial-state shift in r²SCAN, and the change in that from the perfect film, in eV", "rows": ["O 159 (In4) 2.58 -0.09 0.12", "O 86 (In3) 2.60 -0.36 0.09", "In 4 (6 O) 2.71 -0.28 0.28", "In 42 (6 O) 2.74 -0.15 0.42", "O 145 (In3) 2.76 -0.68 0.12", "O 153 (InGaZn) 2.76 -0.54 0.12", "O 139 (In3) 2.96 -0.69 0.08", "O 99 (In4) 3.05 0.20 0.25", "In 47 (6 O) 3.17 -0.04 0.12", "In 59 (6 O) 3.19 -0.88 0.07", "In 11 (5 O) 3.24 -0.04 0.13", "O 81 (In3Ga) 3.34 0.15 0.10", "O 78 (In4) 3.47 0.42 0.31", "O 92 (In4) 3.48 0.23 0.13", "In 21 (6 O) 3.62 -0.12 -0.03", "O 175 (In2Ga) 3.65 -0.56 0.12", "Ga 64 (5 O) 3.66 -0.30 0.07", "In 45 (6 O) 3.97 0.09 0.11"]}, "initial-state_shifts_in_r²SCAN_of_the_cell's_104_O_other_than_a_hydroxyl's": {"mean_change_from_the_perfect_film_of_the_10_within_4_Å_eV": 0.14, "greatest_eV": {"here": 1.0, "at_the_same_sites_in_the_perfect_film": 0.99}, "number_over_+0.8_eV": {"here": 1, "at_the_same_sites_in_the_perfect_film": 1}}, "rough_addition_to_the_shifts_beside_the_defect_if_it_were_alone,_with_no_background_or_free_carriers,_as_a_point_charge_in_the_film's_calculated_static_permittivity_eV": 0.17, "mean_seconds_for_one_hole_on_16_vCPUs,_with_the_last_two_starting_from_r²SCAN's_orbitals": {"the start in PBEsol": 282, "r²SCAN": 441, "LAK": 766, "HSE06": 2837}, "run_times": ["r²SCAN ground state, with core levels and field gradients, in VASP, 2 runs (177 to 178 atoms): 701 to 959 s each on 16 vCPUs (AMD EPYC).", "single points with a core hole in r²SCAN, then LAK, then HSE06, in VASP, 2 runs (178 atoms): 3,831 to 4,824 s each on 16 vCPUs (AMD EPYC).", "LAK ground state, with core levels and field gradients, in VASP (178 atoms): 766 s on 16 vCPUs (AMD EPYC).", "HSE06 ground state, with core levels and field gradients, in VASP (178 atoms): 4,070 s on 16 vCPUs (Intel Xeon)."]}